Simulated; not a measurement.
{"reaction": "BMe3 + NH3 → BMe2(NH2) + CH4", "what": "Exchange of Me in trimethylborane with NH3, in the gas", "ligands": {"Me": "methyl", "NH2": "amido"}, "about": "Each species is calculated as one uncharged molecule in vacuum, in its lowest form found, whatever its form in a real solid, liquid or vapour. Molecules are chosen to fill series, and some have never been made.", "series": ["Exchange of Me in MMe3 with NH3, in the gas", "Exchange of X in BX3 with NH3, in the gas", "Exchange of Me in BMe3 with a co-reactant, in the gas"], "method": {"program": "The DFT code, in Gaussian basis sets, with all electrons and scalar relativity (X2C).", "structures": "Shapes, conformers and spins were searched with the learned potential OrbMol-v2. The lowest few of each spin were then relaxed in PBE0-D3(BJ), which also gave the harmonic vibrations. That used x2c-TZVPPall on C and H, and the energies' basis on other atoms.", "energies": "Single points on those structures, each with a search for lower electronic states, in x2c-TZVPPall (quadruple zeta from K on) with added diffuse functions, and with no counterpoise correction. Open shells are unrestricted, and so is a singlet where that lowers it. Each species has the spin that is lowest in ωB97M-V, which is the main method. ωB97M(2) is a double hybrid.", "CCSD(T)": "On restricted Hartree–Fock orbitals, in x2c-TZVPPall, plus MP2's change on going to x2c-QZVPPall with added diffuse functions. Hf to Hg instead have cc-pwCVTZ-PP and cc-pwCVQZ-PP, with core potentials. The valence is correlated, with any shells just under it, and the rest is frozen. It isn't extrapolated to a complete basis.", "thermal_terms": "An ideal gas at 1 bar, of rigid rotors with PBE0-D3(BJ)'s unscaled harmonic vibrations. The entropy of modes under about 100 cm⁻¹ is damped by Grimme's formula. Only one conformer counts, so entropies and free energies of floppy molecules are rough. All the methods share these terms, and the spin–orbit shift.", "charges_and_bond_orders": "Intrinsic charges and spin populations come from the DFT code's own form of intrinsic atomic orbitals, and bond orders are Wiberg–Mayer indices in similar orbitals.", "spin_orbit_coupling": "Only degenerate radicals' first-order lowering is counted, from their PBE0 orbitals, or for a free atom from the DFT code's built-in PBE atom."}, "check_against_measurements": "This reaction counts as unchecked, as the check had too few cases like it. On 30 measured exchange enthalpies (nearly all the mean, per ligand, of replacing all of a centre's halides, methyls or hydrides with HF or water), ωB97M-V is off by a mean of 5 kJ/mol (11%), and passes the marks that were set beforehand.", "check_of_the_search": "Of 139 random reactions that were searched again, with 2.5 times the effort and other random starts, 0 of 263 species and 2 of 32 saddles came out over 4 kJ/mol lower. The largest fall in a barrier was 41 kJ/mol (13%). The reaction enthalpies moved by a mean of 0.1 kJ/mol (0.04%). That leaves out 1 whose repeat hadn't ended.", "products_less_reactants": {"enthalpy_at_298_K_kJ_per_mol": {"ωB97M-V": -126.6, "PBE0-D3(BJ)": -125.4, "r²SCAN-D4": -127.5, "ωB97M(2)": -129.2, "CCSD(T)": -128.4}, "agreement": "The 5 values agree on its sign. They span 4 kJ/mol, or 3% of ωB97M-V's.", "its_parts_kJ_per_mol": {"ωB97M-V electronic energy": -130.9, "spin–orbit shift": 0.0, "PBE0-D3(BJ) zero-point energy": 6.9, "heating to 298 K": -2.6}, "PBE0-D3(BJ)_entropy_at_298_K_J_per_mol_K": -22, "ωB97M-V_Gibbs_energy_at_1_bar_kJ_per_mol": {"298 K": -120, "500 K": -117, "700 K": -114}, "D3(BJ)_dispersion's_part_of_PBE0's_value_kJ_per_mol": 0.9}, "barrier": {"path": "One step, in the reactant's spin, in which one molecule of the co-reactant binds to the centre, and passes a hydrogen to the leaving ligand's donor atom. No other mechanism was searched, and one may be faster. Any complex of the two reactants isn't calculated here. Where a Lewis acid meets a base such as NH3 or H2O, the barrier from their complex can be higher by 100 kJ/mol or more.", "search": "It's the lowest found in 16 tries with the learned potential OrbMol-v2, refined in PBE0-D3(BJ). Only the potential's own saddle, which lies close by, was followed downhill to both sides.", "check_against_measurements": "This kind of step is unchecked, as the check had no such case. A check on 9 measured activation energies (of β-hydride elimination from alkyls of B, Al and Ga, and of the decay of SiH4, Si2H6 and GeH4) missed its marks, as only 5 gave a saddle in PBE0. With ωB97M-V added for such saddles, 9 of the same cases give one, and ωB97M-V is off by a mean of 10 kJ/mol (6.3%), and most on Si2H6, whose saddle lies under its products. Its changes between like molecules are 83% off, and too few are clear for a verdict.", "from_the_separate_reactants_to_the_saddle_without_tunnelling": {"enthalpy_at_298_K_kJ_per_mol": {"ωB97M-V": 95.1, "PBE0-D3(BJ)": 79.3, "r²SCAN-D4": 81.4, "ωB97M(2)": 97.0, "CCSD(T)": 97.0}, "agreement": "The 5 values agree on its sign. They span 18 kJ/mol, or 19% of ωB97M-V's.", "its_parts_kJ_per_mol": {"ωB97M-V electronic energy": 98.7, "spin–orbit shift": 0.0, "PBE0-D3(BJ) zero-point energy": 4.3, "heating to 298 K": -7.9}, "PBE0-D3(BJ)_entropy_at_298_K_J_per_mol_K": -169, "ωB97M-V_Gibbs_energy_at_1_bar_kJ_per_mol": {"298 K": 145, "500 K": 177, "700 K": 208}, "D3(BJ)_dispersion's_part_of_PBE0's_value_kJ_per_mol": -10.0}, "saddle_in_PBE0-D3(BJ)": {"imaginary_wavenumber_cm⁻¹": 1403, "breaking": [{"bond": "N–H", "length_Å": 1.322, "order": 0.34}, {"bond": "B–C", "length_Å": 1.868, "order": 0.54}], "forming": [{"bond": "C–H", "length_Å": 1.368, "order": 0.31}, {"bond": "B–N", "length_Å": 1.589, "order": 0.77}], "moving_hydrogen's_intrinsic_charge_e": 0.36, "centre's_intrinsic_charge_e": 0.28, "atoms_Å": "B 0.000 0.000 0.000; C 1.588 0.004 -0.983; H 2.076 0.560 -0.185; H 1.662 0.611 -1.890; H 2.146 -0.927 -1.114; C 0.298 -0.842 1.317; H 1.043 -0.366 1.959; H -0.621 -0.934 1.906; H 0.651 -1.858 1.111; C -0.446 1.522 0.124; H 0.261 2.120 0.705; H -1.412 1.578 0.638; H -0.569 2.018 -0.845; N -0.902 -0.804 -1.031; H 0.366 -0.533 -1.285; H -1.635 -0.300 -1.502; H -1.182 -1.737 -0.777"}}, "rates": {"method": "Transition-state theory for this one path, with no tunnelling or recrossing, for a free precursor molecule in 100 Pa of the co-reactant. It's capped where the step or its reverse would outrun the collisions of hard spheres 5 Å across. Where the two bind by over about 90 kJ/mol, most of the precursor can be held as their complex, and reacts more slowly than this. It's the forward rate alone, in the high-pressure limit, so a small molecule at a reactor's pressure can be far slower, and a surface far faster. The rates aren't checked against measurements, and an error of 10 kJ/mol changes one 8-fold at 300 °C. The methods share their entropies, whose error can be tenfold too, and isn't in the spread.", "200 °C": {"log10_of_the_rate_per_s": {"ωB97M-V": -9.1, "PBE0-D3(BJ)": -7.4, "r²SCAN-D4": -7.6, "ωB97M(2)": -9.3, "CCSD(T)": -9.3}, "spread_across_methods_in_powers_of_ten": 2.0, "in_ωB97M-V": {"set_by": "the saddle", "ΔH_kJ_per_mol": 95, "log10_of_the_prefactor_of_exp(−ΔH/RT)_per_s": 1.4}}, "300 °C": {"log10_of_the_rate_per_s": {"ωB97M-V": -7.1, "PBE0-D3(BJ)": -5.7, "r²SCAN-D4": -5.9, "ωB97M(2)": -7.3, "CCSD(T)": -7.3}, "spread_across_methods_in_powers_of_ten": 1.6, "in_ωB97M-V": {"set_by": "the saddle", "ΔH_kJ_per_mol": 96, "log10_of_the_prefactor_of_exp(−ΔH/RT)_per_s": 1.6}}, "400 °C": {"log10_of_the_rate_per_s": {"ωB97M-V": -5.7, "PBE0-D3(BJ)": -4.4, "r²SCAN-D4": -4.6, "ωB97M(2)": -5.8, "CCSD(T)": -5.8}, "spread_across_methods_in_powers_of_ten": 1.4, "in_ωB97M-V": {"set_by": "the saddle", "ΔH_kJ_per_mol": 96, "log10_of_the_prefactor_of_exp(−ΔH/RT)_per_s": 1.8}}}, "species": [{"species": "BMe3", "name": "trimethylborane", "formula": "C3H9B", "spin": "singlet", "starts_relaxed": {"by the learned potential": 16, "by DFT, until clearly higher": 1}, "in_PBE0-D3(BJ)": {"bonds_to_the_centre": [{"ligand": "Me", "count": 3, "distances_Å": {"B–C": 1.568}, "bond_order": 1.03, "relaxed_force_constant_N_per_m": 368, "ligand's_intrinsic_charge_e": -0.14}], "angles_degrees": {"C–B–C": [120]}, "centre's_charge_e": {"intrinsic": 0.41, "Bader": 2.01}, "dipole_moment_D": 0.0, "highest_filled_level_eV": -8.5, "orbital_gap_eV": 8.29, "zero_point_energy_kJ_per_mol": 295.4, "entropy_at_298_K_J_per_mol_K": 322, "strongest_harmonic_infrared_bands_[cm⁻¹,km/mol]": [[985, 27], [1180, 108], [1324, 262], [3081, 29], [3124, 89]], "atoms_Å": "B 0.000 0.000 0.000; C 1.081 -0.205 -1.118; H 1.787 0.635 -1.079; H 0.628 -0.141 -2.113; H 1.655 -1.131 -1.052; C -0.105 -1.022 1.185; H 0.853 -1.059 1.718; H -0.892 -0.817 1.913; H -0.245 -2.036 0.796; C -0.974 1.227 -0.068; H -1.012 1.754 0.891; H -1.993 0.848 -0.220; H -0.764 1.949 -0.860"}}, {"species": "NH3", "name": "ammonia", "formula": "H3N", "smiles": "N", "spin": "singlet"}, {"species": "BMe2(NH2)", "name": "aminodimethylborane", "formula": "C2H8BN", "spin": "singlet", "starts_relaxed": {"by the learned potential": 24, "by DFT, until clearly higher": 1}, "in_PBE0-D3(BJ)": {"bonds_to_the_centre": [{"ligand": "Me", "count": 2, "distances_Å": {"B–C": 1.577}, "bond_order": 1.0, "relaxed_force_constant_N_per_m": 364, "ligand's_intrinsic_charge_e": -0.16}, {"ligand": "NH2", "count": 1, "distances_Å": {"B–N": 1.399}, "bond_order": 1.38, "relaxed_force_constant_N_per_m": 637, "ligand's_intrinsic_charge_e": -0.05}], "angles_degrees": {"C–B–C": [121], "C–B–N": [120]}, "centre's_charge_e": {"intrinsic": 0.37, "Bader": 2.08}, "dipole_moment_D": 1.19, "highest_filled_level_eV": -8.09, "orbital_gap_eV": 7.84, "zero_point_energy_kJ_per_mol": 275.5, "entropy_at_298_K_J_per_mol_K": 307, "strongest_harmonic_infrared_bands_[cm⁻¹,km/mol]": [[553, 159], [1350, 119], [1372, 152], [1639, 137], [3112, 68]], "atoms_Å": "B 0.000 0.000 0.000; C 0.583 -1.411 -0.394; H 1.460 -1.649 0.217; H -0.146 -2.200 -0.185; H 0.875 -1.498 -1.443; C -0.467 0.298 1.476; H -0.856 1.308 1.628; H 0.360 0.151 2.178; H -1.245 -0.408 1.784; N -0.104 1.000 -0.973; H -0.469 1.917 -0.781; H 0.179 0.869 -1.928"}}, {"species": "CH4", "name": "methane", "formula": "CH4", "smiles": "C", "spin": "singlet"}], "run_times": ["search over shapes, conformers and spins, with the learned potential OrbMol-v2, 4 runs (4 to 13 atoms): 11 to 26 s each on 4 vCPUs (AMD EPYC).", "PBE0-D3(BJ) relaxations and vibrations, in the DFT code, 4 runs (4 to 13 atoms): 7 to 64 s each on 4 vCPUs (AMD EPYC).", "single points in four functionals, with PBE0's charges and bond orders, in the DFT code, 5 runs (4 to 17 atoms): 14 to 109 s each on 4 vCPUs (AMD EPYC).", "CCSD(T) in a triple-zeta basis, and MP2 in a quadruple-zeta one, in the DFT code, 2 runs (12 to 13 atoms): 21 to 28 s each on 8 vCPUs (AMD EPYC).", "CCSD(T) in a triple-zeta basis, and MP2 in a quadruple-zeta one, in the DFT code, 2 runs (4 to 5 atoms): 3 to 5 s each on 4 vCPUs (AMD EPYC).", "search for the saddle point, with the learned potential OrbMol-v2 (17 atoms): 163 s on 4 vCPUs (AMD EPYC).", "PBE0-D3(BJ) saddle search and vibrations, in the DFT code (17 atoms): 118 s on 4 vCPUs (AMD EPYC).", "CCSD(T) in a triple-zeta basis, and MP2 in a quadruple-zeta one, in the DFT code (17 atoms): 61 s on 16 vCPUs (AMD EPYC)."]}